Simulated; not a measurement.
{"formula": "K3B6O10Cl", "space_group": "R3m", "property": "the gap, split-off energies, and Rashba and valley splittings of an insulator", "method": {"name": "a study of the band edges with spin–orbit coupling, starting from the crystal as relaxed in r²SCAN", "program": "dft", "settings": {"functional": "r2SCAN"}, "run_in": "r²SCAN with spin–orbit coupling", "as_run": ["The DFT code calculated the crystal again in r²SCAN with spin–orbit coupling, self-consistently and with no atom moved."], "in_general": "The DFT code finds the band edges self-consistently with spin–orbit coupling, on the ground state's structure. A Rashba or other linear coefficient is half the slope at which the spins' branches part, from where time reversal joins them. In r²SCAN, split-off energies lie typically 5% under the measurements in Carrier and Wei (arXiv:cond-mat/0403409). One giant Rashba splitting matches Sakano's photoemission (arXiv:1205.3005). The gaps are too narrow. The DFT code gives the levels and spins. Our own scripts take their differences and slopes, and take the crystal field out of a split-off energy by Hopfield's model."}, "notes": ["The DFT code calculated the crystal again in r²SCAN with spin–orbit coupling, self-consistently and with no atom moved."], "caution": "Some of these results are doubtful; see the notes after them.", "values": {"band_gap_with_spin–orbit_coupling_in_r²SCAN_in_eV": 6.09, "split-off_energy_of_the_valence_edge_in_r²SCAN_in_eV": null, "spin_splitting_at_the_valence_edge_in_r²SCAN_in_meV": 8, "linear_coefficient_of_the_valence_edge's_spin_splitting_in_r²SCAN_in_eV_Å": 0.05, "share_of_Rashba's_pattern_in_the_valence_edge's_spins_in_r²SCAN_in_%": 100, "share_of_the_valence_edge's_spins_on_one_axis_in_r²SCAN_in_%": 50, "overall_share_of_the_valence_edge's_spins_on_one_axis_in_r²SCAN_in_%": 50, "split-off_energy_of_the_conduction_edge_in_r²SCAN_in_eV": null, "spin_splitting_at_the_conduction_edge_in_r²SCAN_in_meV": 0, "linear_coefficient_of_the_conduction_edge's_spin_splitting_in_r²SCAN_in_eV_Å": 0.0, "share_of_Rashba's_pattern_in_the_conduction_edge's_spins_in_r²SCAN_in_%": 0, "share_of_the_conduction_edge's_spins_on_one_axis_in_r²SCAN_in_%": null, "overall_share_of_the_conduction_edge's_spins_on_one_axis_in_r²SCAN_in_%": null, "valley_splitting_of_the_valence_edge_in_r²SCAN_in_meV": 0}, "structure": {"cell": {"a": 10.073, "c": 8.86}, "sites": [["K", "9b", 0.1538, 0.8462, 0], ["B", "9b", 0.1506, 0.8494, 0.5538], ["B", "9b", 0.246, 0.754, 0.3354], ["O", "3a", 0, 0, 0.6601], ["O", "9b", 0.2228, 0.7772, 0.4925], ["O", "18c", 0.0994, 0.4319, 0.257], ["Cl", "3a", 0, 0, 0.2098]], "relaxed_in": "r²SCAN", "starting_structure": "a measured one from the Crystallography Open Database"}, "notes_on_the_results": {"notes": ["Band gap with the coupling: 6.09 eV, indirect, from a point near k = (0.12, 0, 0) to Γ, against 6.11 eV without it. At the conduction edge's k-point the direct gap is only 1.5 meV wider. Here k is in the reciprocal axes of the conventional cell.", "Without the coupling, the valence edge at Γ has three levels within 88 meV. With it, the second pair of levels there lies 71 meV lower than the first, and the third 159 meV lower. The closest fit to one threefold level has a split-off energy of 106 meV. That doesn't count as a value, since without the coupling another level lies only 129 meV beyond them, and may be among those pairs.", "Without the coupling, the conduction edge isn't a threefold level that lies clear of the other bands, so it gets no split-off energy.", "Spins at the valence edge: the band's two branches lie 7.9 meV apart. The edge lies 0.090 Å⁻¹ from Γ, where time reversal makes them meet, and 1.5 meV higher than the band there. Near Γ they part by 2αk, with a linear coefficient α of 0.05 eV Å across [0 0 1] and next to nothing along it. The spins circle round the point at right angles to k, in Rashba's pattern. Their component along any one axis makes up at most 50% of their squared length, with each direction of k weighted by its splitting squared. By the same measure, Rashba's pattern makes up 100%.", "Spins at the conduction edge: the band's two branches lie within 1 meV of each other. Near Γ they have no splitting that is linear in k, or one with a coefficient under 0.05 eV Å."]}, "run_times": {"this_calculation": ["r²SCAN+SOC single point with band energies (20 atoms, 54 k-points, with a search for the band edges over many further k-points): 31 s on 16 vCPUs (AMD EPYC)."]}}